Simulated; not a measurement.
{"formula": "ZrVSe4", "space_group": "C2/m", "property": "orbital make-up of the electronic states", "method": {"name": "r²SCAN+rVV10, with Löwdin's projections of the states", "program": "our DFT code", "known_error": "In our tests on 61 crystals, our DFT code and VASP agreed within 0.05 eV on a centre and 1 point on a share nine times in ten, but another choice of orbitals often changes a share by 10 to 60% of itself, and typically moves a centre by 0.1 eV, or by 0.3 for an early metal's d and 0.7 for a metal's p."}, "notes": ["Our DFT code projects the states on free atoms' orbitals, made orthogonal by Löwdin's method, and our own script averages over energy, so counts and shares are approximate.", "A shell's centre is the mean energy of the middle 80% of its filled states, over all its element's atoms, and its marks are the means around their 10% and 90% points. Its count includes its share of the bonds, so a formally empty shell has one too.", "Energies are from the Fermi level, and states are counted down to −17 eV. A shell may have gaps between its marks, so its centre is a mean and needn't be a level. Weight in a distant band can pull a mark far out, and the centre too.", "Densities of states are of both spins, and are converged to about 5%, except beside narrow peaks and in dips. Those at the Fermi level are averaged over about 0.1 eV, so beside a steep edge they take in its tail.", "The rest of the states lies in shells that aren't named, such as most elements' outer s, or in no orbital, as between the atoms. Most metals' empty p shells aren't projected on, so their neighbours' counts and shares take in part of that weight.", "These states are calculated without spin–orbit coupling, which would split Se 4p.", "The remaining notes are on the crystal's structure and ground state.", "Without a U, r²SCAN+rVV10 can turn an insulating sulfide or selenide with moments into a metal, as r²SCAN did GaV₄S₈ in our tests, though most such metals had no gap in HSE06 either.", "r²SCAN+rVV10 can give a metal moments that are too large, or that the real one lacks, and can choose the wrong order."], "caution": "The crystal's structure or ground state is in some doubt; see the notes after the results.", "values": {"filled_shells": {"Zr 4d": {"electrons_per_atom": 2.8, "centre_eV": null, "lower_mark_eV": null, "upper_mark_eV": -1.2}, "V 3d": {"electrons_per_atom": 3.7, "centre_eV": -2.08, "lower_mark_eV": -4.8, "upper_mark_eV": -0.3}, "Se 4p": {"electrons_per_atom": 4.4, "centre_eV": -2.67, "lower_mark_eV": -4.4, "upper_mark_eV": -1.0}}, "states_at_the_fermi_level_per_eV_per_atom": 0.26, "mean_states_per_eV_per_atom_in_ranges_from_the_fermi_level": {"−1.5 to 0 eV": 0.62, "−0.3 to 0 eV": 0.45, "0 to 0.3 eV": 0.34, "0 to 1.5 eV": 0.37}, "shares_at_the_fermi_level_percent": {"Se 4p": 57, "V 3d": 35, "Zr 4d": 5, "the rest": 3}, "states_at_the_fermi_level_per_eV_per_atom_of_its_element": {"Zr 4d": 0.083, "V 3d": 0.55, "Se 4p": 0.23}}, "structure": {"cell": {"a": 13.745, "b": 3.616, "c": 6.25, "beta": 116.8}, "sites": [["Zr", "2a", 0, 0, 0], ["V", "2d", 0, 0.5, 0.5], ["Se", "4i", 0.124, 0, 0.7731], ["Se", "4i", 0.3702, 0, 0.693]], "relaxed_in": "r²SCAN+rVV10", "starting_structure": "a calculated one from the Alexandria database"}, "ground_state": {"method": "r²SCAN+rVV10", "program": "our DFT code", "energy_above_hull_meV_per_atom": 78, "magnetic_order": "ferromagnetic", "kind_of_order_is_decided_in_this_method": false}, "notes_on_the_results": {"notes": ["Part of Zr 4d lies far down, among the s bands, which pull its lower mark down to −9.5 eV, and can pull its centre too, which comes out at −3.17 eV, so neither is given as a value.", "Within 1.5 eV of the Fermi level the density of states, per eV and atom and averaged over about 0.1 eV, is highest (0.93) at −1.20 eV. Within 1.5 eV of the Fermi level it is lowest (0.14) at +0.80 eV.", "The remaining notes are on the crystal's structure and ground state.", "The magnetic order is undecided, since the lowest states are too close to rank with confidence."]}, "run_times": {"this_property": ["Our DFT code, r²SCAN+rVV10 single point with density of states (6 atoms, 700 k-points, 4,332-point k-mesh for the density of states, spin-polarised): 1.7 min on 16 vCPUs (AMD EPYC)."]}}